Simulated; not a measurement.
{"formula": "C13H15N3O8", "space_group": "P-1", "property": "refractive index and optical absorption", "method": {"name": "r²SCAN+rVV10 by independent particles, moved to HSE06's gap, without excitons, local fields, phonons or spin–orbit coupling", "program": "dft", "known_error": "In our tests on three crystals of molecules or rare-gas atoms the refractive index was 6 to 9% too high, partly because their relaxed cells are denser than the measured ones."}, "notes": ["Local fields, which are strong in a molecule or a molecular ion, would lower the index most along its bonds, and can halve the birefringence, though they hardly changed a carbonate's.", "The onsets rest on HSE06's gap, which is too narrow in such crystals, and leave out excitons, which lower a real edge and so take back much of that error, or reverse it. In our two tests, that gap lay 0.3 and 0.4 eV above the measured edge of absorption.", "Coordinates of k are in the reciprocal axes of the conventional cell.", "The remaining notes are on the crystal's structure and ground state.", "In a crystal of molecules, the gap in r²SCAN+rVV10 was typically 35 to 45% narrower than by G₀W₀ in our tests."], "structure": {"cell": {"a": 7.826, "b": 9.435, "c": 9.548, "alpha": 89.99, "beta": 89.92, "gamma": 100.88}, "sites": [["C", "2i", 0.0013, 0.1522, 0.3803], ["C", "2i", 0.0133, 0.5316, 0.8139], ["C", "2i", 0.0205, 0.2238, 0.0362], ["C", "2i", 0.0432, -0.0134, 0.6751], ["C", "2i", 0.1444, 0.7518, 0.9266], ["C", "2i", 0.1619, 0.6281, 0.8523], ["C", "2i", 0.1514, 0.4457, 0.1502], ["C", "2i", 0.1672, 0.3233, 0.0735], ["C", "2i", 0.2439, 0.9917, 0.3268], ["C", "2i", 0.29, 0.1331, 0.3808], ["C", "2i", 0.2994, 0.8603, 0.9628], ["C", "2i", 0.3636, 0.8873, 0.2894], ["C", "2i", 0.4701, 0.2188, 0.4177], ["H", "2i", -0.0682, 0.5577, 0.3723], ["H", "2i", 0.032, 0.1274, 0.9783], ["H", "2i", 0.0795, 0.6714, 0.2702], ["H", "2i", 0.0964, 0.7832, 0.5973], ["H", "2i", 0.1387, 0.3645, 0.7648], ["H", "2i", 0.1769, 0.0357, 0.6991], ["H", "2i", 0.2144, 0.4105, 0.4534], ["H", "2i", 0.2656, 0.5226, 0.1821], ["H", "2i", 0.2891, 0.6077, 0.824], ["H", "2i", 0.2955, 0.3063, 0.0442], ["H", "2i", 0.3045, 0.5643, 0.4997], ["H", "2i", 0.4034, 0.3779, 0.654], ["H", "2i", 0.4507, 0.3026, 0.7836], ["H", "2i", 0.4326, 0.9501, 0.6597], ["H", "2i", 0.4509, 0.0992, 0.0317], ["O", "2i", 0.1898, 0.5035, 0.485], ["O", "2i", 0.2872, 0.9821, 0.0043], ["O", "2i", 0.2987, 0.7629, 0.2554], ["O", "2i", 0.3775, 0.3691, 0.7537], ["O", "2i", 0.3953, 0.8368, 0.6054], ["O", "2i", 0.4487, 0.8184, 0.9457], ["O", "2i", 0.4713, 0.0672, 0.7102], ["O", "2i", 0.4793, 0.3401, 0.4685], ["N", "2i", 0.0334, 0.407, 0.7308], ["N", "2i", 0.0769, 0.9348, 0.3008], ["N", "2i", 0.1654, 0.2093, 0.4073]], "relaxed_in": "r²SCAN+rVV10", "starting_structure": "a measured one from the Crystallography Open Database"}, "values": {"refractive_index_at_long_wavelengths": 1.73, "electronic_permittivity": 2.99, "refractive_index_at_589_nm": 1.77, "refractive_index_at_589_nm_by_polarisation": {"at 25° from c": 1.5, "at 26° from a": 1.87, "at 43° from b": 1.91}, "birefringence_at_long_wavelengths": 0.374, "birefringence_at_589_nm": 0.414, "abbe_number": 25, "onset_of_direct_absorption_at_1_per_μm_eV": 4.33, "onset_above_band_gap_eV": 0.09, "onset_of_direct_absorption_at_10_per_μm_eV": 4.93, "direct_absorption_at_589_nm_per_μm": 0, "efficiency_of_an_ideal_solar_cell_0.5_μm_thick_by_direct_absorption_percent": 0.0}, "ground_state": {"method": "r²SCAN+rVV10", "program": "dft", "energy_above_hull_meV_per_atom": 184, "magnetic_order": "none"}, "notes_on_the_results": {"notes": ["Every transition is moved up by 1.04 eV, which makes the least direct gap 4.26 eV, as in HSE06. That is also its band gap, to within 0.02 eV.", "The transition across r²SCAN+rVV10's least direct gap, at the zone-boundary point k = (0.5, −0.5, 0.5), is forbidden or nearly so: its Kane energy 2|p|²/m is under 0.01 eV. The first transition at that point whose mean Kane energy is 1 eV or more lies 0.89 eV higher.", "Some polarisation reaches 1 per μm at 4.30 eV, and at 4.44 eV all of them do, a spread of 0.14 eV. The first polarisation lies at 20° from c and the last at 17° from b, 90° apart.", "Up to 11 eV, the mean ε₂, smoothed by 0.1 eV, has peaks of 5.0 at 5.4 eV, 2.6 at 6.7 eV and 1.4 at 8.7 eV.", "The remaining notes are on the crystal's structure and ground state.", "Its volume ends 7% smaller than in the measured structure from which it began. The calculation leaves out thermal and zero-point expansion."]}, "run_times": {"this_property": ["HSE06 single point with band energies (78 atoms, 8 k-points, bands at 4 k-points): 45 s on 32 vCPUs (Intel Xeon).", "r²SCAN+rVV10 single point with independent-particle optics (78 atoms, 24 k-points, 306 bands, k·p interpolation between the k-points): 85 s on 16 vCPUs (Intel Xeon).", "r²SCAN+rVV10 single point with independent-particle optics (78 atoms, 24 k-points, 1 k-point for the optics, 106 empty bands): 55 s on 16 vCPUs (Intel Xeon).", "Together these used 61 vCPU-minutes."]}}